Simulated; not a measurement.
{"formula": "Cu2MgSiSeS3", "space_group": "Cm", "property": "doping limits", "method": {"name": "r²SCAN supercells of the charged native defects, at one k-point, corrected for their size, and set against HSE06's band edges", "program": "VASP 6.6.1, with our DFT code for the band edges and the permittivity, and pydefect 0.10.1 for the correction", "known_error": "Where two crystals' limits differed by 0.75 eV or more, the one with the lower value had reached the higher measured carrier density in 26 of 26 p-type pairs, mostly against three oxides, and 36 of 47 n-type ones, and in wide gaps the limits can be too hopeful by 0.7 eV or more."}, "notes": ["A limit is the Fermi level at which the first of these native defects costs nothing, and says nothing of whether a dopant dissolves or is shallow.", "The remaining notes are on the crystal's structure and ground state.", "r²SCAN puts Cu's and Ag's filled d levels too high, so such a compound's gap is typically 0.6 to 1.1 eV too narrow, and can close."], "caution": "Some of these results are doubtful; see the notes after them.", "values": {"host_band_gap_eV": 2.69, "p_type_limit_above_valence_band_eV": 0.13, "n_type_limit_below_conduction_band_eV": 1.65, "growth_for_these_limits": "the best for each doping"}, "structure": {"cell": {"a": 7.73, "b": 7.718, "c": 6.441, "beta": 126.28}, "sites": [["Cu", "4b", 0, 0.236, 0], ["Mg", "2a", 0.4921, 0, 0.4727], ["Si", "2a", 0.9837, 0, 0.4826], ["Se", "2a", 0.3494, 0, 0.746], ["S", "2a", 0.8867, 0, 0.7336], ["S", "4b", 0.3639, 0.2769, 0.234]], "relaxed_in": "r²SCAN", "starting_structure": "a calculated one from the Open Quantum Materials Database"}, "ground_state": {"method": "r²SCAN", "program": "our DFT code", "energy_above_hull_meV_per_atom": 15, "magnetic_order": "none"}, "notes_on_the_results": {"notes": ["The limits are from vacancies of Cu, Mg, Si, Se and S; the vacancy of a whole SiSeS₃ ion; interstitial Cu, Mg, Si, Se and S; the antisites S on Cu, S on Mg, S on Si, Se on Cu, Se on Mg, Se on Si, Cu on S, Cu on Se, Mg on S, Mg on Se, Mg on Cu, Si on Cu, Si on Mg, Cu on Mg, Cu on Si, Mg on Si, Si on S and Si on Se. Net charges are in brackets, with any spin. With its electrons paired, each is taken at its usual charges, or, if it has none, at growing charges of both signs, up to one that is too great for it, and beyond 4 only as far as its ions' full charges lead. Unpaired electrons are tried where one of those states has a level for them. A listed state needn't be the defect's stable one anywhere in the gap, and at a high charge may include carriers that the host traps beside it. No molecular ion was calculated as an interstitial. The supercell has 48 atoms, and its images lie 10.1 Å apart. There, at one mean-value k-point, away from Γ, VASP relaxed 147 defect structures with PBEsol, and then, with r²SCAN, each defect's best at each charge that it held. A relaxation stops, often at its first step in the second functional, once it is predicted to gain under 4 meV more in the first or 8 meV in the second, and that gain is counted. One that runs out of steps may have up to 50 meV left. The size correction (after Kumagai and Oba) uses a static permittivity of 8.4 to 8.6 by axis.", "Aligned by the mean electrostatic potential, HSE06's valence-band top lies 0.72 eV below r²SCAN's, and its conduction-band bottom 0.07 eV above r²SCAN's, whose gap is 1.89 eV with the supercell's settings. HSE06 can make a gap this wide too narrow, and both limits too hopeful. In our tests the limits were up to 0.7 eV too hopeful in main-group oxides and nitrides, and the gaps fell shortest in salts, while those of titanates and a tantalate were about right. The chemical potentials are bounded by the crystal's competing phases, calculated in our DFT code with r²SCAN at 0 K. Any lower form of its own formula is ignored. These energies put the crystal 15 meV per atom above its competing phases of other formulas, which is within the functional's error, so it is taken as level with them, which narrows the chemical potentials' range or fixes them.", "p-type limit: 0.13 eV, counted from the valence-band top into the gap. With the Fermi level there, Mg on Cu (+) costs nothing. By HSE06's edges that is too near the edge to tell whether p-type doping is hindered. This is with chemical potentials, counted from the elements at 0 K, of 0.00 eV for Cu, −2.50 eV for Mg, −0.88 eV for Si, −0.50 eV for Se and −0.85 eV for S, in equilibrium with elemental Cu, solid Cu₃SiS₄ from Alexandria, solid Cu₃SiSe₄ from OQMD, solid Mg₂SiS₄ from the Materials Project and solid MgS from the Materials Project. The limit depends on how stable solid Cu₃SiS₄ really is, for which only a predicted structure was used.", "In that growth, with the Fermi level at the valence-band top, the formation energies, in the order in which the donors would pin it, are −0.13 eV for Mg on Cu (+), 0.70 eV for Si on Mg (2+), 1.41 eV for Si on Cu (3+), 1.24 eV for the S vacancy (2+), 1.31 eV for interstitial Mg (2+), 0.65 eV for interstitial Cu (+), 1.40 eV for the Se vacancy (2+), 4.19 eV for the SiSeS₃ vacancy (4+), 2.12 eV for Si on Cu (2+, spin 1/2), 2.85 eV for interstitial Si (2+), 1.47 eV for Si on Mg (+, spin 1/2), 3.15 eV for Mg on S (2+), 3.30 eV for Mg on Se (2+), 5.01 eV for the SiSeS₃ vacancy (3+, spin 1/2), 3.45 eV for S on Si (2+), 1.87 eV for Cu on S (+), 2.03 eV for Cu on Se (+), 2.65 eV for Se on Cu (+), 2.80 eV for Se on Si (+, spin 1/2), 2.81 eV for Se on Mg (+, spin 1/2), 3.20 eV for interstitial Mg (+, spin 1/2), 3.54 eV for S on Si (+, spin 1/2), 3.89 eV for interstitial Si (+, spin 1/2), 4.28 eV for S on Cu (+), 4.46 eV for Mg on S (+, spin 1/2) and 4.46 eV for Mg on Se (+, spin 1/2). Mg on Cu (+) has 3 S at 2.41 Å and 1 Se at 2.50 Å, where Cu had 3 S at 2.29 Å and 1 Se at 2.44 Å.", "n-type limit: 1.65 eV, counted from the conduction-band bottom into the gap. With the Fermi level there, Cu on Mg (−) costs nothing. This is in the same growth. The limit depends on how stable solid Cu₃SiS₄ really is, for which only a predicted structure was used.", "In that growth, with the Fermi level at the conduction-band bottom, the formation energies, in the order in which the acceptors would pin it, are −1.65 eV for Cu on Mg (−), −1.25 eV for the Cu vacancy (−), −2.29 eV for the Mg vacancy (2−), −1.55 eV for Mg on Si (2−), −1.22 eV for Cu on Si (2−, spin 1/2), −1.52 eV for Cu on Si (3−), −0.12 eV for the Mg vacancy (−, spin 1/2), 0.04 eV for the Si vacancy (4−), 0.15 eV for S on Mg (4−), 0.15 eV for the Si vacancy (3−, spin 1/2), 0.23 eV for Se on Mg (3−, spin 1/2), 0.27 eV for S on Mg (3−, spin 1/2), 0.37 eV for Se on Mg (4−), 0.48 eV for Se on Mg (2−), 0.54 eV for S on Mg (2−), 1.38 eV for S on Mg (5−, spin 1/2), 1.54 eV for Se on Mg (5−, spin 1/2), 0.53 eV for Mg on Si (−, spin 1/2), 1.50 eV for the S vacancy (2−), 1.57 eV for interstitial S (2−), 1.62 eV for the Se vacancy (2−), 2.55 eV for Cu on S (3−), 3.41 eV for Cu on S (4−, spin 1/2), 2.62 eV for interstitial S (3−, spin 1/2), 2.66 eV for the Se vacancy (3−, spin 1/2), 1.83 eV for Si on Se (2−), 2.75 eV for Cu on Se (3−), 2.00 eV for Si on S (2−), 3.14 eV for interstitial Se (3−, spin 1/2), 2.15 eV for interstitial Se (2−), 2.69 eV for Cu on S (2−, spin 1/2), 5.53 eV for Mg on Se (4−), 1.40 eV for Se on Mg (−, spin 1/2), 2.96 eV for Cu on Se (2−, spin 1/2), 1.49 eV for S on Mg (−, spin 1/2), 5.12 eV for Mg on S (3−, spin 1/2), 1.84 eV for the Se vacancy (−, spin 1/2), 7.45 eV for Mg on S (4−), 5.71 eV for Mg on Se (3−, spin 1/2), 1.98 eV for the S vacancy (−, spin 1/2), 2.07 eV for interstitial S (−, spin 1/2), 4.40 eV for Mg on S (2−), 2.21 eV for Cu on S (−), 4.75 eV for Mg on Se (2−), 2.48 eV for Cu on Se (−), 2.50 eV for Si on S (−, spin 1/2), 2.51 eV for Si on Se (−, spin 1/2), 2.73 eV for interstitial Se (−, spin 1/2) and 5.48 eV for Mg on Se (−, spin 1/2). Where a defect costs more at a greater charge, by these energies it never takes that charge with the Fermi level in the gap. For a lower form of interstitial Se (2−), a lower form of Mg on S (4−) and a lower form of Mg on Se (4−) there is only a rough estimate from PBEsol, by which each would pin the Fermi level later. Cu on Mg (−) has 3 S at 2.32 to 2.37 Å and 1 Se at 2.50 Å, where Mg had 3 S at 2.47 Å and 1 Se at 2.57 Å.", "The S vacancy (+), the Se vacancy (+), interstitial Si (4+), interstitial Si (3+), S on Cu (3+), S on Cu (2+), S on Mg (2+), S on Mg (+), Se on Cu (3+), Se on Cu (2+), Se on Mg (2+), Se on Si (2+), Cu on S (3+), Cu on S (2+), Cu on Se (3+), Cu on Se (2+), Mg on S (4+), Mg on S (3+), Mg on Se (4+) and Mg on Se (3+) are left out, since each doesn't hold that charge here, and takes electrons from the valence band or from distant atoms. Mg on Se (5−) is left out, since it doesn't hold that charge here, and gives electrons to the conduction band or to distant atoms. Whether a defect holds a charge was tested only in PBEsol or r²SCAN, so a state that is left out might be held with the Fermi level between r²SCAN's band edge and HSE06's. The p-type limit lies beyond r²SCAN's own band edge, so such a state could pin the Fermi level sooner. A hole or an electron in a wide orbital that is made of a band's own states is taken to move with that band's edge from r²SCAN to HSE06. The formation energies above include that change, which is 1.45 eV for S on Cu (+), 0.72 eV for Se on Mg (+, spin 1/2), 0.07 eV for the Se vacancy (3−, spin 1/2), 0.72 eV for the Mg vacancy (−, spin 1/2) and 0.72 eV for Mg on Si (−, spin 1/2)."]}, "run_times": {"this_property": ["Our DFT code, r²SCAN single point (8 atoms, 60 k-points): 10 s on 4 vCPUs (AMD EPYC).", "Our DFT code, HSE06 single point with band energies (8 atoms, 60 k-points, bands at 3 k-points): 53 s on 16 vCPUs (AMD EPYC).", "Our DFT code, r²SCAN single point with band energies (8 atoms, 128 k-points, bands at 4 k-points): 16 s on 4 vCPUs (AMD EPYC).", "Our DFT code, r²SCAN DFPT Γ-point phonons, permittivity and Born charges with their ground state (8 atoms, 100 k-points, further k-points of its own for the field's response): 38 s on 16 vCPUs (AMD EPYC).", "pydefect, finite-size charge corrections, 222 runs: 2 to 4 s each on 4 vCPUs (AMD EPYC), summing to 8.0 min.", "Its runs, timed or not, include those on the perfect crystal, and any on an element, but not those behind its hull of competing phases."]}}